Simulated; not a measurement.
{"formula": "HfZr2CoCu2Al3", "space_group": "Amm2", "property": "optical response and colour of a metal", "method": {"name": "r²SCAN", "program": "dft", "known_error": "In our tests on 21 metals, its reflectance near 633 nm missed the measured one by 4 percentage points in the median, but by 19 to 28 in copper, TiN and AuAl₂, and in an earlier test by 38 in VN."}, "notes": ["The spectrum is that of independent particles, without local fields or spin–orbit coupling. The free electrons' damping isn't calculated, but taken as 0.1 eV. The transitions between bands are smeared by 0.1 eV, and their lifetimes, which would smooth peaks and dips, are left out.", "A reflectance is a flat surface's at normal incidence, and the colour is that of its mirror reflection in daylight. They and ε are means over polarisations. The film is free-standing and has that mean ε, and the sunlight is AM1.5G. The sphere is far smaller than the wavelength, and a value for a range is a mean over photon energy.", "r²SCAN puts the filled d bands of Cu too high, so any transitions from them begin too low, in a true metal by some tenths of an eV.", "The lowest plasmon is taken as the first energy at which ε₁ rises through zero with an ε₂ under 2, or under 5 if that zero is sharp. The strongest peak of energy loss can lie far higher. Over 8 eV ε₁ often grazes zero, so the plasmon can be many eV wide, and another zero could have counted. Its energy hasn't been tested against measurement.", "The remaining notes are on the crystal's structure and ground state.", "r²SCAN puts the magnetic metals Cr, Fe and Co too low in energy beside many of their compounds, so one that has been made can seem unstable, most of all where that element is among its competing phases."], "values": {"unscreened_plasma_energy_of_free_electrons_eV": 2.71, "least_unscreened_plasma_energy_over_polarisations_eV": 2.31, "polarisation_of_plasmon_and_onset": "along a", "lowest_plasmon_eV": 16.22, "interband_onset_eV": null, "reflectance_percent": {"450 nm": 50, "550 nm": 52, "633 nm": 52, "650 nm": 54}, "permittivity_at_633_nm": {"ε1": 0.53, "ε2": 20}, "interband_ε2": {"0.5 eV": 57, "0.75 eV": 39, "1 eV": 34, "1.25 eV": 27, "1.5 eV": 25, "2 eV": 19, "3 eV": 14, "5 eV": 8.1}, "colour_CIELAB": {"L*": 77, "a*": -1, "b*": 1, "C*": 1}, "sunlight_absorbed_by_an_opaque_piece_percent": 45, "daylight_through_a_10_nm_film_percent": 23, "width_of_hyperbolic_range_eV": 0.0, "absorption_of_a_small_sphere_in_water_um2_per_um3": {"400 to 700 nm": 14, "700 to 1350 nm": 5.1}, "mean_interband_ε2_from_800_to_2500_nm": 34}, "structure": {"cell": {"a": 4.023, "b": 11.11, "c": 6.475}, "sites": [["Hf", "2a", 0, 0, 0], ["Zr", "4d", 0, 0.2028, 0.3921], ["Co", "2a", 0, 0, 0.6004], ["Cu", "4e", 0.5, 0.1647, 0.0946], ["Al", "2b", 0.5, 0, 0.355], ["Al", "4e", 0.5, 0.1209, 0.7162]], "relaxed_in": "r²SCAN", "starting_structure": "a calculated one from the Open Quantum Materials Database"}, "ground_state": {"method": "r²SCAN", "program": "dft", "energy_above_hull_meV_per_atom": 4, "magnetic_order": "none"}, "notes_on_the_results": {"notes": ["The free electrons' plasma energy is 2.71 eV (3.3 along a, 2.3 along b and 2.4 along c). The plasmon is given for light polarised along a, where the crystal conducts best. That polarisation's ε₁ first rises through zero at 1.19 eV, but with an ε₂ of 16 that is too damped to count as a plasmon. The lowest zero that is sharp, or has little loss, is the plasmon at 16.22 eV.", "For light polarised along a, the ε₂ of the transitions between bands is already over 1 at 0.3 eV, the lowest energy that is looked at, so no onset is given. A clear window, in which it stays under 1 just above the plasmon, is looked for only where the plasmon lies under 5 eV.", "At 633 nm, by axis, ε is 2.5 + 15i along a, −0.01 + 25i along b and −0.90 + 20i along c. Depending on the polarisation, it reflects 46% along a, 57% along b and 54% along c, a contrast of 11 points.", "The absorption of a small sphere of it in water has no strong, clear peak between 0.5 and 5 eV, but rises to 54 μm² per μm³ by 5 eV. The sphere's plasmon needs ε₁ near −3.5 and a small ε₂.", "From 2.40 eV to 4.03 eV, ε₁ is negative for one polarisation and positive for another, and that is the widest of several such stretches. But to count as hyperbolic it has to be larger in size than ε₂ in both, and no such range is 0.05 eV wide. Within that stretch it comes nearest at 3.31 eV, where ε is 3.6 + 13i along a, −2.8 + 13i along b and −3.4 + 12i along c."]}, "run_times": {"this_property": ["r²SCAN single point with independent-particle optics (9 atoms, 420 k-points, 210-point k-mesh for the optics, 122 bands, k·p interpolation between the k-points): 86 s on 4 vCPUs (AMD EPYC)."]}}